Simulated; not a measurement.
{"formula": "CeU4CN4", "space_group": "R-3m", "property": "orbital make-up of the electronic states", "method": {"name": "r²SCAN, with Löwdin's projections of the states", "program": "our DFT code", "known_error": "In our tests on 61 crystals, our DFT code and VASP agreed within 0.05 eV on a centre and 1 point on a share nine times in ten, but another choice of orbitals often changes a share by 10 to 60% of itself, and typically moves a centre by 0.1 eV, or by 0.3 for an early metal's d and 0.7 for a metal's p."}, "notes": ["Our DFT code projects the states on free atoms' orbitals, made orthogonal by Löwdin's method, and our own script averages over energy, so counts and shares are approximate.", "A shell's centre is the mean energy of the middle 80% of its filled states, over all its element's atoms, and its marks are the means around their 10% and 90% points. Its count includes its share of the bonds, so a formally empty shell has one too.", "What a shell has below the lowest energy that is counted, as in the 2s bands of N, O and F, is left out, so its count can be short.", "Energies are from the Fermi level, and states are counted down to −12 eV. A shell may have gaps between its marks, so its centre is a mean and needn't be a level. Weight in a distant band can pull a mark far out, and the centre too.", "In reality the 5f states of U are much changed by spin–orbit coupling and by correlation, which are left out, so their figures are only a rough guide.", "Densities of states are of both spins, and are converged to about 5%, except beside narrow peaks and in dips. Those at the Fermi level are averaged over about 0.1 eV, so beside a steep edge they take in its tail.", "The rest of the states lies in shells that aren't named, such as most elements' outer s, or in no orbital, as between the atoms. Most metals' empty p shells aren't projected on, so their neighbours' counts and shares take in part of that weight.", "The d shells of Ce and U are wide enough to take in part of the neighbours' states, so their weight in the filled states and at the Fermi level can be too high.", "These states are calculated without spin–orbit coupling, which would split Ce 4f.", "The remaining notes are on the crystal's structure and ground state.", "r²SCAN leaves the 4f electron of trivalent Ce at the Fermi level, which can make an insulator a metal. A partly filled 4f shell has several states in r²SCAN, and a calculation can end in one that is up to 0.1 eV per atom above the lowest.", "A partly filled 5f shell has several states in r²SCAN, and a calculation can end in one that is up to 0.1 eV per atom above the lowest, with another gap and another ranking of the magnetic orders. In our tests, r²SCAN's volumes for metals with moments on uranium ran from 4% too small to 7% too large.", "DFT can miss strong correlation in the 5f bands of uranium, so the real states at the Fermi level may be quite different.", "r²SCAN can give a metal moments that are too large, or that the real one lacks, and can choose the wrong order."], "caution": "The crystal's structure or ground state is in some doubt; see the notes after the results.", "structure": {"cell": {"a": 3.472, "c": 43.811}, "sites": [["Ce", "3a", 0, 0, 0], ["U", "6c", 0, 0, 0.2005], ["U", "6c", 0, 0, 0.4003], ["C", "3b", 0, 0, 0.5], ["N", "6c", 0, 0, 0.0991], ["N", "6c", 0, 0, 0.2972]], "relaxed_in": "r²SCAN", "starting_structure": "a calculated one, made by putting other elements into a structure from the Materials Project or the Crystallography Open Database and relaxing it with the learned potential PET-OMat"}, "values": {"filled_shells": {"Ce 5d": {"electrons_per_atom": 1.8, "centre_eV": -2.53, "lower_mark_eV": -4.7, "upper_mark_eV": -0.4}, "Ce 4f": {"electrons_per_atom": 1.0, "centre_eV": -1.01, "lower_mark_eV": -3.5, "upper_mark_eV": -0.1}, "U 6d": {"electrons_per_atom": 2.1, "centre_eV": -2.81, "lower_mark_eV": -5.9, "upper_mark_eV": -0.5}, "U 5f": {"electrons_per_atom": 2.7, "centre_eV": -0.87, "lower_mark_eV": -3.6, "upper_mark_eV": -0.1}, "C 2p": {"electrons_per_atom": 2.9, "centre_eV": -2.05, "lower_mark_eV": -3.9, "upper_mark_eV": -1.0}, "N 2p": {"electrons_per_atom": 3.8, "centre_eV": -3.61, "lower_mark_eV": -4.8, "upper_mark_eV": -2.2}}, "states_at_the_fermi_level_per_eV_per_atom": 0.91, "mean_states_per_eV_per_atom_in_ranges_from_the_fermi_level": {"−1.5 to 0 eV": 0.87, "−0.3 to 0 eV": 1.57, "0 to 0.3 eV": 0.8, "0 to 1.5 eV": 2.16}, "shares_at_the_fermi_level_percent": {"U 5f": 67, "Ce 4f": 16, "U 6d": 10, "Ce 5d": 4, "N 2p": 1, "the rest": 1}, "states_at_the_fermi_level_per_eV_per_atom_of_its_element": {"Ce 5d": 0.36, "Ce 4f": 1.47, "U 6d": 0.23, "U 5f": 1.53, "C 2p": 0.038, "N 2p": 0.022}}, "ground_state": {"method": "r²SCAN", "program": "our DFT code", "energy_above_hull_meV_per_atom": 17, "magnetic_order": "antiferromagnetic"}, "notes_on_the_results": {"notes": ["Within 1.5 eV of the Fermi level the density of states, per eV and atom and averaged over about 0.1 eV, is highest (3.60) at +1.25 eV. Within 1.5 eV of the Fermi level it is lowest (0.30) at −1.35 eV.", "The remaining notes are on the crystal's structure and ground state.", "The ground state's moments on uranium are the spins alone, without the orbital moments that spin–orbit coupling brings. The real moments on uranium, and their order, may be quite different, and in many such metals they vanish."]}, "run_times": {"this_property": ["Our DFT code, r²SCAN single point with density of states (20 atoms, 12×12×12 k-mesh, 22×22×22 k-mesh for the density of states, spin-polarised): 20 min on 16 vCPUs (Intel Xeon)."]}}